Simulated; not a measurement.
{"material": "AlN with Be on 8.33% of the cation sites and Sn on 8.33% of the cation sites, stress-free", "series": ["AlN with 4 Be on cation sites and 4 X on cation sites, in a cell of 48 formula units, stress-free: the element X changes", "AlN with n Be on cation sites and n Sn on cation sites, in a cell of 48 formula units, stress-free: the number n changes", "AlN with 4 X on cation sites and 4 Sn on cation sites, in a cell of 48 formula units, stress-free: the element X changes"], "method": "Plane-wave PAW DFT in our DFT code, with static nuclei, in a neutral periodic cell of 48 formula units, Al40Be4Sn4N48. Structures were searched with the learned potential PET-MAD, which also proposed the steps, and relaxed on r²SCAN+rVV10's forces at the k-point (¼, ¼, ¼). Values in r²SCAN, PBEsol and LDA are each relaxed again in that functional, on its own lattice, and HSE06's are single points on the r²SCAN+rVV10 structures. Energies, gaps and charges are taken on four k-points that include Γ, after a search for lower electronic states, which also tries spin in the main method, and in the others if the gap is narrow. A gap is between the last filled and the first empty level there, a defect's included. The smooth cutoff is centred at 570 eV, or 510 eV in HSE06. The cell's size and c/a are free, and it keeps its hexagonal or cubic shape. The cations are in one fixed quasi-random arrangement. Coordinations are Hoppe's effective ones, with their weighted bond lengths. The layered structure is the wurtzite's own cell, relaxed with each column's mean buckling held at zero, so it needn't be a minimum. Rock salt and zinc blende have a quasi-random arrangement of their own. Two cells' levels are lined up by the mean electrostatic potential at their N atoms. There is no vibrational, surface or interface energy.", "known_errors": ["The checks against measurements give mean differences, for r²SCAN+rVV10 unless another method is named. Our marks were set beforehand. A value's is in brackets, and changes between compositions or stresses have to be within 50% of their size, with 80% going the right way.", "The lattice constant a, against AlScN and GaScN films: 0.8% off on 13 values (mark 1%); the changes are 31% off; 9 of 9 go the right way. This met our marks.", "The ratio c/a, against AlScN, AlBN, GaScN and ZnMgO films: 0.9% off on 20 values (mark 1.5%); the changes are 33% off; 12 of 12 go the right way. This met our marks.", "The HSE06 gap, against AlScN, AlBN, AlYN and ZnMgO films: 12% off on 13 values (mark 10%); the changes are 39% off; 7 of 8 go the right way. This missed our marks.", "The dopant's share past which rock salt is lower than wurtzite, against where it first appears in films: 33% off on 4 values (mark 25%). This missed our marks. It's 49% against 35 to 40% in AlScN, 37% against 58% in ZnMgO, and 19% against 30% in AlCrN.", "Other dopants weren't checked, nor the effects of vacancies or strain.", "VASP's r²SCAN+rVV10 differs by 1% on 7 energies (of 339 meV per formula unit on average).", "In undoped crystals, on 33 energies (of 350 meV per formula unit on average), the differences from the RPA are 3% for r²SCAN+rVV10, 5% for r²SCAN, 9% for PBEsol, 6% for LDA and 4% for HSE06.", "A doped cell's stress-free phases are searched twice, the second time harder. So a lower form may remain.", "Another quasi-random arrangement of the dopants changed 36 energies between phases by 5% on average, and 27 meV per formula unit at most."], "energy_over_the_wurtzite_phase_meV_per_formula_unit": {"layered hexagonal (held flat)": {"r²SCAN+rVV10": 254.0, "r²SCAN": 262.1, "PBEsol": 224.8, "LDA": 226.2, "HSE06": 252.1, "methods_agree_on_the_sign": "yes"}, "rock salt": {"r²SCAN+rVV10": 367.2, "r²SCAN": 406.5, "PBEsol": 285.8, "LDA": 276.5, "HSE06": 364.5, "methods_agree_on_the_sign": "yes"}, "zinc blende": {"r²SCAN+rVV10": 21.3, "r²SCAN": 21.6, "PBEsol": 19.4, "LDA": 19.3, "HSE06": 25.5, "methods_agree_on_the_sign": "yes"}}, "lowest_of_these": {"r²SCAN+rVV10": "wurtzite", "r²SCAN": "wurtzite", "PBEsol": "wurtzite", "LDA": "wurtzite", "HSE06": "wurtzite"}, "changes": {"from": "AlN, stress-free", "the layered hexagonal (held flat) phase's energy over the wurtzite phase's, in meV per formula unit": {"r²SCAN+rVV10": 36.6, "r²SCAN": 34.7, "PBEsol": 40.1, "LDA": 45.0, "HSE06": 36.2, "methods_agree_on_the_sign": "yes"}, "the rock salt phase's energy over the wurtzite phase's, in meV per formula unit": {"r²SCAN+rVV10": 66.3, "r²SCAN": 64.3, "PBEsol": 77.1, "LDA": 82.5, "HSE06": 74.1, "methods_agree_on_the_sign": "yes"}, "the zinc blende phase's energy over the wurtzite phase's, in meV per formula unit": {"r²SCAN+rVV10": -26.6, "r²SCAN": -26.7, "PBEsol": -25.1, "LDA": -25.8, "HSE06": -26.8, "methods_agree_on_the_sign": "yes"}, "the wurtzite phase's gap, in eV": {"r²SCAN+rVV10": -1.82, "r²SCAN": -1.82, "PBEsol": -1.59, "LDA": -1.76, "HSE06": -1.71, "methods_agree_on_the_sign": "yes"}, "the wurtzite phase's last filled and first empty levels, in eV": {"HSE06": [0.49, -1.22]}}, "phases": {"wurtzite": {"search": "PET-MAD relaxed 51 starts, of which 51 kept this phase, and r²SCAN+rVV10 refined 2.", "r²SCAN+rVV10": {"a_A": 3.119, "c_A": 4.991, "c_over_a": 1.6, "mean_u": 0.3818, "least_and_most_buckling_of_a_column_A": [0.49, 0.67], "volume_per_cation_site_A3": 21.02, "by_element": {"Al": {"coordination": 4.0, "bond_A": 1.89, "bader_charge_e": 2.5}, "Be": {"coordination": 4.0, "bond_A": 1.836, "bader_charge_e": 1.73}, "Sn": {"coordination": 4.0, "bond_A": 2.032, "bader_charge_e": 2.04}, "N": {"coordination": 4.0, "bond_A": 1.896, "bader_charge_e": -2.4}}}, "r²SCAN": {"a_A": 3.123, "c_A": 4.998}, "PBEsol": {"a_A": 3.126, "c_A": 5.0}, "LDA": {"a_A": 3.101, "c_A": 4.96}, "gap_eV": {"r²SCAN+rVV10": 3.07, "r²SCAN": 3.08, "PBEsol": 2.52, "LDA": 2.66, "HSE06": 3.92}}, "layered hexagonal (held flat)": {"r²SCAN+rVV10": {"a_A": 3.284, "c_A": 4.277, "c_over_a": 1.302, "mean_u": 0.5, "least_and_most_buckling_of_a_column_A": [0.0, 0.0], "volume_per_cation_site_A3": 19.97, "by_element": {"Al": {"coordination": 4.4, "bond_A": 1.934, "bader_charge_e": 2.52}, "Be": {"coordination": 3.5, "bond_A": 1.845, "bader_charge_e": 1.75}, "Sn": {"coordination": 4.6, "bond_A": 2.049, "bader_charge_e": 2.2}, "N": {"coordination": 4.3, "bond_A": 1.937, "bader_charge_e": -2.43}}}, "r²SCAN": {"a_A": 3.286, "c_A": 4.288}, "PBEsol": {"a_A": 3.295, "c_A": 4.28}, "LDA": {"a_A": 3.271, "c_A": 4.237}, "gap_eV": {"r²SCAN+rVV10": 2.57, "r²SCAN": 2.58, "PBEsol": 2.03, "LDA": 2.18, "HSE06": 3.38}, "last_filled_and_first_empty_levels'_shifts_from_the_wurtzite_phase_eV": {"HSE06": [1.11, 0.58]}}, "rock salt": {"search": "PET-MAD relaxed 59 starts, of which 59 kept this phase, and r²SCAN+rVV10 refined 4.", "r²SCAN+rVV10": {"a_A": 4.086, "volume_per_cation_site_A3": 17.05, "by_element": {"Al": {"coordination": 5.9, "bond_A": 2.027, "bader_charge_e": 2.54}, "Sn": {"coordination": 5.9, "bond_A": 2.117, "bader_charge_e": 2.29}, "Be": {"coordination": 3.1, "bond_A": 1.773, "bader_charge_e": 1.74}, "N": {"coordination": 5.6, "bond_A": 2.015, "bader_charge_e": -2.45}}}, "r²SCAN": {"a_A": 4.091}, "PBEsol": {"a_A": 4.094}, "LDA": {"a_A": 4.061}, "gap_eV": {"r²SCAN+rVV10": 4.02, "r²SCAN": 4.0, "PBEsol": 3.21, "LDA": 3.32, "HSE06": 4.72}, "last_filled_and_first_empty_levels'_shifts_from_the_wurtzite_phase_eV": {"HSE06": [0.5, 1.31]}}, "zinc blende": {"search": "PET-MAD relaxed 51 starts, of which 51 kept this phase, and r²SCAN+rVV10 refined 2.", "r²SCAN+rVV10": {"a_A": 4.383, "volume_per_cation_site_A3": 21.05, "by_element": {"Al": {"coordination": 4.0, "bond_A": 1.891, "bader_charge_e": 2.49}, "Sn": {"coordination": 4.0, "bond_A": 2.04, "bader_charge_e": 1.99}, "Be": {"coordination": 3.9, "bond_A": 1.829, "bader_charge_e": 1.73}, "N": {"coordination": 3.9, "bond_A": 1.895, "bader_charge_e": -2.39}}}, "r²SCAN": {"a_A": 4.389}, "PBEsol": {"a_A": 4.392}, "LDA": {"a_A": 4.358}, "gap_eV": {"r²SCAN+rVV10": 3.14, "r²SCAN": 3.15, "PBEsol": 2.56, "LDA": 2.62, "HSE06": 3.86}, "last_filled_and_first_empty_levels'_shifts_from_the_wurtzite_phase_eV": {"HSE06": [0.02, -0.04]}}}, "r²SCAN+rVV10_structure_of_the_wurtzite_phase": {"cell_A": [[9.356, 0.0, 0.0], [0.0, 10.803, 0.0], [0.0, 0.0, 9.981]], "fractional_positions": {"Al": "0.9981 0.9992 0.9965; 0.1674 0.2470 0.9983; 0.0031 0.1611 0.2501; 0.1683 0.4105 0.2460; 0.0021 0.9985 0.5004; 0.1676 0.2419 0.5009; 0.0018 0.1647 0.7495; 0.1672 0.4148 0.7564; 0.0017 0.5022 0.9936; 0.1657 0.7542 0.9872; 0.0020 0.6730 0.2528; 0.1674 0.9242 0.2540; 0.0005 0.5018 0.5078; 0.1662 0.7591 0.5098; 0.0034 0.6684 0.7501; 0.1720 0.9182 0.7457; 0.3366 0.0014 0.9959; 0.5016 0.2451 0.9939; 0.3332 0.1638 0.2532; 0.4972 0.4054 0.2452; 0.5009 0.2421 0.5044; 0.3359 0.1673 0.7457; 0.3370 0.4977 0.9819; 0.4999 0.7583 0.9816; 0.4985 0.9286 0.2513; 0.4964 0.7623 0.5154; 0.4978 0.9214 0.7498; 0.8310 0.2415 0.9914; 0.6636 0.1585 0.2458; 0.6640 0.9993 0.4985; 0.8325 0.2435 0.5067; 0.6624 0.1656 0.7529; 0.8313 0.4145 0.7528; 0.6625 0.4975 0.9834; 0.8334 0.7557 0.9910; 0.8332 0.9235 0.2462; 0.6658 0.4965 0.5166; 0.8362 0.7541 0.5081; 0.6616 0.6657 0.7513; 0.8302 0.9202 0.7534", "Be": "0.3336 0.0018 0.5049; 0.5017 0.4116 0.7609; 0.3342 0.6694 0.7606; 0.6649 0.0002 0.9986", "Sn": "0.3280 0.6679 0.2397; 0.3373 0.4971 0.5186; 0.8362 0.4111 0.2487; 0.6670 0.6726 0.2522", "N": "0.0014 0.0001 0.1888; 0.1653 0.2475 0.1903; 0.9981 0.1659 0.4398; 0.1581 0.4122 0.4369; 0.9996 0.9991 0.6897; 0.1661 0.2514 0.6897; 0.0017 0.1657 0.9389; 0.1647 0.4145 0.9440; 0.0115 0.5080 0.1871; 0.1540 0.7608 0.1824; 0.0011 0.6672 0.4427; 0.1702 0.9198 0.4423; 0.0005 0.4994 0.6949; 0.1720 0.7477 0.6961; 0.9989 0.6675 0.9390; 0.1673 0.9199 0.9370; 0.3312 0.0017 0.1875; 0.4999 0.2444 0.1879; 0.3340 0.1642 0.4416; 0.5118 0.4114 0.4350; 0.3340 0.0027 0.6837; 0.5007 0.2557 0.6920; 0.3320 0.1673 0.9378; 0.5010 0.4112 0.9370; 0.3344 0.4877 0.1836; 0.4990 0.7655 0.1774; 0.3341 0.6761 0.4463; 0.4962 0.9194 0.4404; 0.3379 0.5022 0.7188; 0.4939 0.7496 0.7007; 0.3329 0.6680 0.9445; 0.5046 0.9240 0.9386; 0.6665 0.9975 0.1860; 0.8344 0.2356 0.1844; 0.6687 0.1662 0.4375; 0.8333 0.4162 0.4542; 0.6665 0.0009 0.6866; 0.8335 0.2483 0.6943; 0.6660 0.1600 0.9412; 0.8351 0.4143 0.9453; 0.6553 0.4955 0.1796; 0.8443 0.7560 0.1848; 0.6641 0.6662 0.4576; 0.8334 0.9154 0.4381; 0.6627 0.4968 0.7012; 0.8327 0.7502 0.6949; 0.6673 0.6671 0.9428; 0.8291 0.9207 0.9418"}}, "run_times": ["one phase's search with PET-MAD, and its r²SCAN+rVV10 relaxations in our DFT code, 6 runs (96 atoms): 137 to 407 s each on 4 vCPUs (AMD EPYC).", "one route's r²SCAN+rVV10 relaxations and elastic bands in our DFT code, with starts and steps from PET-MAD (96 atoms): 577 s on 4 vCPUs (AMD EPYC).", "r²SCAN+rVV10 single points in our DFT code, with a search for lower electronic states and Bader charges (96 atoms): 273 s on 8 vCPUs (AMD EPYC).", "the phases, bands and saddle relaxed again in r²SCAN, in our DFT code, with steps from PET-MAD (96 atoms): 339 s on 8 vCPUs (AMD EPYC 9755).", "r²SCAN single points in our DFT code, with a search for lower electronic states (96 atoms): 98 s on 8 vCPUs (AMD EPYC 9755).", "the phases, bands and saddle relaxed again in PBEsol, in our DFT code, with steps from PET-MAD (96 atoms): 385 s on 8 vCPUs (AMD EPYC 9755).", "PBEsol single points in our DFT code, with a search for lower electronic states (96 atoms): 57 s on 8 vCPUs (AMD EPYC 9755).", "the phases, bands and saddle relaxed again in LDA, in our DFT code, with steps from PET-MAD (96 atoms): 239 s on 8 vCPUs (AMD EPYC 9755).", "LDA single points in our DFT code, with a search for lower electronic states (96 atoms): 62 s on 8 vCPUs (AMD EPYC 9755).", "HSE06 single points in our DFT code, with a search for lower electronic states (96 atoms): 31 s on one H100."]}